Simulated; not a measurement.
{"formula": "GaSn3", "space_group": "Cmcm", "property": "orbital make-up of the electronic states", "method": {"name": "r²SCAN, with Löwdin's projections of the states", "program": "our DFT code", "known_error": "In our tests on 61 crystals, our DFT code and VASP agreed within 0.05 eV on a centre and 1 point on a share nine times in ten, but another choice of orbitals often changes a share by 10 to 60% of itself, and typically moves a centre by 0.1 eV, or by 0.3 for an early metal's d and 0.7 for a metal's p."}, "notes": ["Our DFT code projects the states on free atoms' orbitals, made orthogonal by Löwdin's method, and our own script averages over energy, so counts and shares are approximate.", "A shell's centre is the mean energy of the middle 80% of its filled states, over all its element's atoms, and its marks are the means around their 10% and 90% points. Its count includes its share of the bonds, so a formally empty shell has one too.", "Energies are from the Fermi level, and states are counted down to −17 eV. A shell may have gaps between its marks, so its centre is a mean and needn't be a level. Weight in a distant band can pull a mark far out, and the centre too.", "Densities of states are of both spins, and are converged to about 5%, except beside narrow peaks and in dips. Those at the Fermi level are averaged over about 0.1 eV, so beside a steep edge they take in its tail.", "The rest of the states lies in shells that aren't named, such as most elements' outer s, or in no orbital, as between the atoms.", "These states are calculated without spin–orbit coupling, which would split Sn 5p.", "The remaining notes are on the crystal's structure and ground state.", "r²SCAN puts grey tin, the reference for Sn, about 0.1 eV per atom too far below white tin, the metal (against the real difference in Mehl et al., arXiv:2010.07168). So a metal's formation energy can be about 0.1 eV too high for each Sn atom, as our fit to measured intermetallics also finds, with a wide scatter. That changes its energy above the hull only where elemental Sn is a competing phase."], "caution": "The crystal's structure or ground state is in some doubt; see the notes after the results.", "structure": {"cell": {"a": 8.12, "b": 12.221, "c": 4.276}, "sites": [["Ga", "4c", 0, 0.0702, 0.25], ["Sn", "4c", 0, 0.6392, 0.25], ["Sn", "8g", 0.22, 0.8518, 0.25]], "relaxed_in": "r²SCAN", "starting_structure": "a calculated one from the Alexandria database"}, "values": {"filled_shells": {"Ga 4s": {"electrons_per_atom": 1.3, "centre_eV": -5.61, "lower_mark_eV": -10.0, "upper_mark_eV": -1.3}, "Ga 4p": {"electrons_per_atom": 1.9, "centre_eV": -4.19, "lower_mark_eV": -9.3, "upper_mark_eV": -0.7}, "Sn 5s": {"electrons_per_atom": 1.6, "centre_eV": -6.61, "lower_mark_eV": -10.0, "upper_mark_eV": -2.0}, "Sn 5p": {"electrons_per_atom": 2.3, "centre_eV": -3.11, "lower_mark_eV": -8.2, "upper_mark_eV": -0.6}}, "states_at_the_fermi_level_per_eV_per_atom": 0.41, "mean_states_per_eV_per_atom_in_ranges_from_the_fermi_level": {"−1.5 to 0 eV": 0.51, "−0.3 to 0 eV": 0.43, "0 to 0.3 eV": 0.42, "0 to 1.5 eV": 0.47}, "shares_at_the_fermi_level_percent": {"Sn 5p": 64, "Ga 4p": 15, "Sn 5s": 13, "Ga 4s": 5, "the rest": 3}, "states_at_the_fermi_level_per_eV_per_atom_of_its_element": {"Ga 4s": 0.079, "Ga 4p": 0.25, "Sn 5s": 0.073, "Sn 5p": 0.35}}, "ground_state": {"method": "r²SCAN", "program": "our DFT code", "energy_above_hull_meV_per_atom": 203, "magnetic_order": "none"}, "notes_on_the_results": {"notes": ["Within 1.5 eV of the Fermi level the density of states, per eV and atom and averaged over about 0.1 eV, is highest (0.62) at +1.35 eV. Within 1.5 eV of the Fermi level it is lowest (0.38) at +0.60 eV.", "The remaining notes are on the crystal's structure and ground state.", "The crystal's relaxation moved far from the starting structure.", "Started from a learned potential's guess instead, DFT relaxes the crystal into another form, with space group Cmcm and 25.74 Å³ per atom, which is 15 meV per atom lower, and which the energy above the hull doesn't count."]}, "run_times": {"this_property": ["Our DFT code, r²SCAN single point with density of states (8 atoms, 288 k-points, 1,500-point k-mesh for the density of states): 24 s on 16 vCPUs (AMD EPYC)."]}}